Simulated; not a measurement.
{"material": "amorphous Ge₁₃Se₆₂Te₂₅", "nominal_atomic_percent": {"Ge": 13.0, "Se": 62.0, "Te": 25.0}, "how_its_cells_were_made": "A learned potential (a NEP) cooled 6 melts of about 100 atoms (starting temperature 1200 K) at 0.7 K/ps, under 0.3 GPa, and another, PET-MAD, annealed them. VASP, in r²SCAN+rVV10 without spin, then relaxed each glass's atoms and volume at 0 K. The melts were cooled under a load, which was chosen to bring six trial glasses near their measured densities. So fast a quench leaves more disorder than a real glass has, and the composition may really crystallise or unmix.", "cell": "Number 2 of 6. One cell's values scatter about the glass's.", "atoms_in_the_cell": {"Ge": 13, "Se": 62, "Te": 25}, "structure": {"method": "A learned potential's quench, last relaxed in r²SCAN+rVV10 by our DFT code.", "cubic_cell_side_angstrom": 14.736, "positions_angstrom": {"Ge": [[3.86, 3.25, 3.67], [6.35, 2.78, 13.46], [13.14, 10.09, 2.97], [13.66, 10.61, 14.11], [0.6, 12.68, 1.87], [8.7, 1.28, 0.23], [11.12, 3.94, 0.47], [1.66, 5.06, 1.65], [1.36, 6.62, 9.93], [2.48, 11.16, 13.56], [5.78, 10.36, 0.08], [7.74, 12.6, 13.82], [11.6, 3.75, 10.32]], "Se": [[0.63, 10.06, 12.55], [1.96, 4.07, 4.87], [14.72, 11.62, 3.92], [10.94, 10.87, 2.79], [2.37, 5.01, 11.39], [13.52, 14.47, 5.51], [9.49, 13.78, 0.18], [2.09, 0.3, 4.44], [6.51, 14.09, 7.59], [13.94, 7.15, 10.8], [9.81, 5.65, 4.18], [5.7, 12.75, 0.37], [2.05, 6.12, 3.76], [11.57, 7.88, 13.18], [7.78, 3.82, 6.99], [12.61, 4.83, 8.43], [1.38, 5.65, 7.77], [13.26, 8.19, 4.41], [7.7, 12.97, 11.5], [2.43, 11.3, 1.19], [10.21, 2.2, 1.86], [4.93, 1.81, 11.81], [9.39, 6.68, 9.91], [11.88, 13.17, 11.77], [14.16, 13.35, 11.22], [12.72, 5.41, 1.48], [3.72, 11.75, 6.03], [11.63, 8.95, 5.92], [9.3, 4.36, 10.27], [1.03, 0.27, 2.34], [7.56, 10.38, 11.09], [9.37, 0.84, 5.87], [12.84, 4.4, 12.23], [6.39, 1.56, 0.81], [13.35, 10.74, 8.99], [1.99, 6.77, 0.07], [7.26, 11.96, 4.48], [10.56, 13.36, 7.98], [8.11, 10.27, 14.29], [0.7, 1.25, 13.89], [2.87, 13.16, 12.29], [3.2, 3.27, 1.37], [0.88, 5.48, 13.19], [9.7, 9.34, 8.23], [13.88, 8.96, 1.05], [5.3, 8.66, 1.68], [13.62, 12.81, 0.25], [12.62, 0.18, 3.4], [5.72, 4.72, 3.85], [5.71, 5.02, 13.99], [4.54, 8.43, 9.1], [11.47, 1.51, 9.81], [8.67, 2.46, 12.91], [4.24, 9.62, 13.13], [11.6, 10.22, 12.93], [2.36, 8.79, 9.87], [7.12, 9.65, 5.02], [12.14, 2.58, 13.57], [7.21, 6.05, 6.76], [4.38, 0.99, 4.18], [9.31, 5.36, 14.62], [14.45, 3.71, 1.67]], "Te": [[7.37, 2.88, 4.57], [6.16, 2.85, 9.78], [4.84, 12.33, 3.82], [10.45, 7.46, 0.73], [2.51, 14.55, 7.97], [7.49, 8.32, 2.91], [7.31, 10.18, 8.57], [11.96, 4.31, 4.58], [2.52, 9.51, 5.7], [13.02, 8.25, 8.63], [7.97, 0.88, 9.04], [10.76, 11.75, 5.29], [10.96, 11.66, 9.71], [9.72, 6.98, 6.41], [3.07, 0.21, 14.02], [3.55, 4.31, 8.29], [5.58, 6.23, 11.76], [10.15, 14.2, 3.93], [13.91, 2.03, 6.48], [4.69, 13.46, 9.24], [14.56, 1.1, 11.51], [8.03, 7.54, 11.91], [2.14, 2.13, 9.4], [4.38, 7.76, 6.58], [11.33, 2.96, 7.08]]}}, "density": {"method": "The volume that VASP's r²SCAN+rVV10 gave after the learned potential's quench.", "known_error": "It was about 4% under the measured density in 32 chalcogenide glasses and films.", "g_per_cm3": 4.69}, "thermal_conductivity": {"method": "Calculated by the harmonic theory of Allen and Feldman, in r²SCAN+rVV10 without spin, by our plane-wave PAW DFT code. That relaxed the cell's atoms again at its volume, to 0.003 eV/Å, and found its force constants by perturbation theory, at 300 eV and Γ. They were interpolated to 4×4×4 wavevectors. The long-ranged forces of the Born charges are left out in this cell, where the filled and empty levels at that k-point, which may be a defect's, lie within 0.5 eV, and the levels there are smeared by 0.05 eV. A mode's diffusivity sums its couplings to the others by the heat flux, and we gave that sum's delta function a Gaussian's standard deviation of 0.33 meV, which is four spacings of the lower half of the modes. The modes have Bose–Einstein statistics, and the structure is frozen at every temperature. Anharmonicity, the long free paths of sound waves, any electrons' heat and a film's interfaces are left out.", "known_error": "It usually reads low, and it failed its check on changes. For about 35 chalcogenide glasses and films at room temperature, it gave a median of about 0.75 of the measured value, and 0.6 to 1.15 for eight in ten. Most bulk selenides read about 0.7, as did Ge₂Sb₂Te₅, the best-measured film, while one laboratory's films and two Te-rich glasses mostly read high. It followed the changes among bulk Ge–Ga–Se glasses, but among like tellurides it did worse than assuming none. Other temperatures are unchecked, and many such glasses soften or crystallise below 600 K.", "at_300_k_w_per_m_k": 0.13, "along_x_y_and_z_at_300_k_w_per_m_k": [0.133, 0.135, 0.123], "by_temperature_w_per_m_k": {"100 K": 0.122, "150 K": 0.127, "200 K": 0.129, "250 K": 0.13, "300 K": 0.13, "400 K": 0.131, "500 K": 0.131, "600 K": 0.131}}, "run_times": ["r²SCAN+rVV10 relaxation, perturbation theory and Allen–Feldman sums in our DFT code (100 atoms): 1,066 s on 16 vCPUs (AMD EPYC)."]}